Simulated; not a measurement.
{"material": "Ag(001) on Si₃N₄(0001) (β-silicon nitride structure)", "family": "metal films on covalent crystals", "design": {"metal": "Ag(001)", "substrate": "Si3N4(0001)"}, "interface": "Ag(001) on Si₃N₄(0001) (β-silicon nitride structure)", "metal_structure": "fcc", "model": "A clean film on a clean face, at 0 K. It is strained to a common cell with at least six of its atoms to a layer, and never to a smaller one or a multiple of that, even where the two lattices match, so it usually meets the face at many different sites. The work of adhesion is the work to part them, or twice the metal's surface energy if that is less. The contact angle follows from it by the Young–Dupré equation.", "method": "r²SCAN+rVV10 with PAW at 450 eV, in the DFT code. The learned potential PET-MAD searched for the face's reconstruction and the film's placing, and DFT relaxed the lowest that it found, with the ceramic's lower half held and the film's outer layers rigid. There is no dipole correction. Each material's crystal and surface energy, and an insulator's band edges, were calculated once beforehand, and aren't among this design's timed runs.", "check_against_measurements": {"summary": "This method failed its check. The work of adhesion was compared with published wetting, mostly read at second hand. Nearly all is of liquid drops, whose works were divided by 0.78, the median ratio of the liquids' measured tensions to the calculated surface energies. On 27 pairs, changes were 0.65 J/m² off, where 0.45 was allowed and predicting none gives 0.61, and the values were 0.7 J/m² too high on average, perhaps because the measured faces were oxidised. Changes of metal on one crystal were 0.44 off, against 0.70, and changes of crystal 0.92, against 0.36. The angle was not scored, and the height and the barrier are unchecked. Only six of the listed crystals were compared, and no film of Sb, Bi or a compound.", "properties": {}}, "known_limit": "The work to part is the strained film's, while the metal's surface energy is the unstrained one. The contact angle, the cap on the work of adhesion and any interface energy therefore mix the two, and may be biased where the strain changes the film's area by over 5%, as it does in this cell. The size of that bias wasn't calculated.", "work_of_adhesion_J_per_m2": 0.97, "work_to_part_J_per_m2": 0.97, "work_to_part_before_sides_relax_J_per_m2": 1.48, "work_to_part_by_PET_MAD_J_per_m2": 0.61, "given_back_as_sides_relax_J_per_m2": {"film": 0.06, "ceramic": 0.45}, "contact_angle_degrees": 105, "metal_surface_energy_J_per_m2": 1.29, "ceramic_surface_energy_mean_of_both_faces_J_per_m2": 3.14, "first_layer_above_highest_ceramic_atom_angstrom": 1.88, "first_layer_to_nearest_ceramic_atom": {"Ag–Si": {"least_angstrom": 2.43, "mean_angstrom": 3.15, "film_atoms": 20, "film_atoms_near_the_least": 4, "near_means_within_angstrom": 0.35}, "Ag–N": {"least_angstrom": 2.26, "mean_angstrom": 2.8, "film_atoms": 20, "film_atoms_near_the_least": 7, "near_means_within_angstrom": 0.35}}, "in_the_top_angstrom_of_a_cell_of_the_bare_face": "4 N and 3 Si", "area_angstrom2": 149.9, "film_principal_strains": [-0.0316, -0.0682], "angle_as_laid_between_film_shortest_in_plane_bond_and_face_shortest_repeat_degrees": 13.9, "k_mesh": [4, 2, 1], "electron_barrier_with_HSE06_edges_eV": 3.84, "ceramic_HSE06_gap_on_its_mesh_eV": 5.77, "barrier_range_over_the_middle_atoms_eV": 0.7, "barrier_definition": "The bulk's HSE06 conduction edge, lined up on the electrostatic potential at the slab's middle atoms, less the slab's r²SCAN+rVV10 Fermi level. The range is the span of those atoms' line-ups. That span is between single sites of a thin, relaxed slab, and isn't the mean's error. In 173 test designs the innermost atoms alone moved the mean by at most about 0.25 eV.", "bulk_HSE06_and_r2SCAN_edges_seconds_on_16_CPUs": 40, "structure_relaxed_by_PET_MAD": {"cell_angstrom": [[7.595, 0.0, 0.0], [3.798, 19.733, 0.0], [0.0, 0.0, 27.73]], "elements": ["Si", "Si", "Si", "Si", "Si", "Si", "Si", "Si", "Si", "N", "N", "N", "N", "N", "N", "N", "N", "N", "N", "N", "N", "Si", "Si", "Si", "Si", "Si", "Si", "Si", "Si", "Si", "N", "N", "N", "N", "N", "N", "N", "N", "N", "N", "N", "N", "Si", "Si", "Si", "Si", "Si", "Si", "Si", "Si", "Si", "N", "N", "N", "N", "N", "N", "N", "N", "N", "N", "N", "N", "Si", "Si", "Si", "Si", "Si", "Si", "Si", "Si", "Si", "N", "N", "N", "N", "N", "N", "N", "N", "N", "N", "N", "N", "Si", "Si", "Si", "Si", "Si", "Si", "Si", "Si", "Si", "N", "N", "N", "N", "N", "N", "N", "N", "N", "N", "N", "N", "Si", "Si", "Si", "Si", "Si", "Si", "Si", "Si", "Si", "N", "N", "N", "N", "N", "N", "N", "N", "N", "N", "N", "N", "Ag", "Ag", "Ag", "Ag", "Ag", "Ag", "Ag", "Ag", "Ag", "Ag", "Ag", "Ag", "Ag", "Ag", "Ag", "Ag", "Ag", "Ag", "Ag", "Ag", "Ag", "Ag", "Ag", "Ag", "Ag", "Ag", "Ag", "Ag", "Ag", "Ag", "Ag", "Ag", "Ag", "Ag", "Ag", "Ag", "Ag", "Ag", "Ag", "Ag", "Ag", "Ag", "Ag", "Ag", "Ag", "Ag", "Ag", "Ag", "Ag", "Ag", "Ag", "Ag", "Ag", "Ag", "Ag", "Ag", "Ag", "Ag", "Ag", "Ag", "Ag", "Ag", "Ag", "Ag", "Ag", "Ag", "Ag", "Ag", "Ag", "Ag", "Ag", "Ag", "Ag", "Ag", "Ag", "Ag", "Ag", "Ag", "Ag", "Ag"], "positions_angstrom": [[5.374, 4.94, 6.086], [9.172, 11.517, 6.086], [5.374, 18.095, 6.086], [7.376, 2.885, 6.134], [3.579, 9.463, 6.134], [7.376, 16.04, 6.134], [3.218, 6.413, 6.392], [7.016, 12.99, 6.392], [10.813, 19.568, 6.392], [1.299, 0.071, 6.286], [5.097, 6.649, 6.286], [8.894, 13.226, 6.286], [6.45, 1.471, 6.015], [2.652, 8.049, 6.015], [6.45, 14.626, 6.015], [3.501, 4.756, 5.941], [7.298, 11.334, 5.941], [3.501, 17.911, 5.941], [6.804, 4.268, 5.5], [3.006, 10.845, 5.5], [6.804, 17.423, 5.5], [5.332, 1.457, 7.413], [9.129, 8.035, 7.413], [5.332, 14.612, 7.413], [3.554, 3.791, 7.425], [7.352, 10.368, 7.425], [3.554, 16.946, 7.425], [2.172, 1.129, 7.339], [5.97, 7.707, 7.339], [9.767, 14.284, 7.339], [1.731, 6.329, 7.454], [5.529, 12.906, 7.454], [9.326, 19.484, 7.454], [5.205, 4.229, 7.655], [9.003, 10.807, 7.655], [5.205, 17.384, 7.655], [1.021, 2.484, 7.339], [4.819, 9.061, 7.339], [8.616, 15.638, 7.339], [3.681, 2.038, 7.194], [7.478, 8.616, 7.194], [3.681, 15.193, 7.194], [6.004, 5.059, 8.875], [9.802, 11.636, 8.875], [6.004, 18.214, 8.875], [7.807, 2.671, 8.875], [4.01, 9.248, 8.875], [7.807, 15.826, 8.875], [1.379, 5.426, 8.875], [5.176, 12.003, 8.875], [8.974, 18.581, 8.875], [2.391, 0.204, 8.875], [6.189, 6.781, 8.875], [9.986, 13.359, 8.875], [6.223, 1.969, 8.875], [2.426, 8.546, 8.875], [6.223, 15.124, 8.875], [2.779, 4.405, 8.875], [6.576, 10.982, 8.875], [10.374, 17.56, 8.875], [7.595, 4.385, 8.875], [3.798, 10.962, 8.875], [7.595, 17.54, 8.875], [5.408, 1.509, 10.29], [1.6, 8.082, 10.287], [5.398, 14.658, 10.282], [3.644, 3.843, 10.335], [7.434, 10.423, 10.334], [3.643, 16.992, 10.319], [2.379, 1.172, 10.338], [6.161, 7.754, 10.344], [9.959, 14.328, 10.345], [1.521, 6.331, 10.389], [5.299, 12.912, 10.379], [9.099, 19.495, 10.375], [5.208, 4.62, 10.378], [8.997, 11.198, 10.379], [5.203, 17.773, 10.372], [1.068, 2.286, 10.305], [4.84, 8.857, 10.316], [8.65, 15.443, 10.311], [3.812, 2.117, 10.286], [7.598, 8.691, 10.284], [3.803, 15.266, 10.276], [6.064, 5.132, 11.82], [2.229, 11.719, 11.838], [6.059, 18.274, 11.816], [7.864, 2.834, 11.758], [4.036, 9.419, 11.766], [7.844, 15.989, 11.764], [1.687, 5.406, 11.877], [5.455, 11.993, 11.865], [9.274, 18.57, 11.85], [2.04, 0.26, 11.753], [5.822, 6.849, 11.766], [9.596, 13.436, 11.769], [6.237, 2.319, 11.519], [2.406, 8.893, 11.529], [6.219, 15.479, 11.507], [2.83, 4.074, 11.879], [6.588, 10.656, 11.853], [10.401, 17.237, 11.834], [7.722, 4.561, 12.058], [3.893, 11.148, 12.061], [7.718, 17.72, 12.051], [6.069, 1.634, 13.076], [2.224, 8.225, 13.087], [5.993, 14.822, 13.066], [3.824, 3.767, 13.407], [7.53, 10.387, 13.422], [3.744, 16.967, 13.372], [0.603, 0.16, 12.824], [4.388, 6.738, 12.858], [8.144, 13.33, 12.849], [2.508, 6.506, 12.97], [6.283, 13.107, 12.941], [10.148, 19.661, 12.911], [4.985, 5.106, 13.236], [8.714, 11.7, 13.232], [4.968, 18.255, 13.232], [7.944, 1.854, 13.264], [4.093, 8.431, 13.271], [7.883, 15.029, 13.291], [4.662, 2.28, 13.725], [8.443, 8.931, 13.77], [4.573, 15.487, 13.65], [10.876, 4.056, 15.796], [9.474, 1.718, 15.375], [7.235, 0.104, 15.828], [12.004, 8.173, 15.659], [9.675, 6.498, 15.668], [8.065, 4.152, 15.712], [13.325, 2.584, 15.798], [11.887, 0.199, 15.718], [13.416, 13.512, 15.726], [11.127, 11.966, 15.804], [9.608, 9.607, 15.785], [7.275, 7.99, 15.583], [13.274, 5.625, 15.635], [13.431, 18.352, 15.535], [11.959, 15.918, 15.876], [9.666, 14.39, 15.613], [15.794, 12.039, 15.776], [13.526, 10.524, 15.462], [9.687, 17.455, 15.369], [14.95, 15.936, 15.723], [13.407, 4.119, 18.06], [11.429, 2.174, 17.919], [9.603, 0.166, 17.878], [13.412, 8.058, 18.016], [11.512, 6.087, 17.853], [9.543, 4.164, 18.145], [7.718, 2.144, 17.822], [5.77, 0.203, 18.116], [15.314, 13.962, 17.863], [13.394, 11.973, 18.019], [11.515, 10.003, 17.842], [9.603, 8.026, 18.053], [7.666, 6.116, 17.753], [15.329, 17.942, 17.723], [13.46, 15.973, 18.109], [11.507, 13.988, 17.918], [9.617, 11.986, 18.112], [7.703, 10.017, 17.91], [11.501, 17.92, 17.903], [9.596, 15.972, 17.972], [11.498, 4.119, 20.193], [9.6, 2.145, 20.193], [7.701, 0.172, 20.193], [11.498, 8.065, 20.193], [9.6, 6.092, 20.193], [7.701, 4.119, 20.193], [13.397, 2.145, 20.193], [11.498, 0.172, 20.193], [13.397, 13.985, 20.193], [11.498, 12.012, 20.193], [9.6, 10.038, 20.193], [7.701, 8.065, 20.193], [13.397, 6.092, 20.193], [13.397, 17.931, 20.193], [11.498, 15.958, 20.193], [9.599, 13.985, 20.193], [15.296, 12.012, 20.193], [13.397, 10.038, 20.193], [9.599, 17.931, 20.193], [15.296, 15.958, 20.193], [13.397, 4.119, 22.23], [11.498, 2.145, 22.23], [9.6, 0.172, 22.23], [13.397, 8.065, 22.23], [11.498, 6.092, 22.23], [9.6, 4.119, 22.23], [7.701, 2.145, 22.23], [5.802, 0.172, 22.23], [15.296, 13.985, 22.23], [13.397, 12.012, 22.23], [11.498, 10.038, 22.23], [9.6, 8.065, 22.23], [7.701, 6.092, 22.23], [15.296, 17.931, 22.23], [13.397, 15.958, 22.23], [11.498, 13.985, 22.23], [9.6, 12.012, 22.23], [7.701, 10.038, 22.23], [11.498, 17.931, 22.23], [9.6, 15.958, 22.23]]}, "structure_relaxed_by_DFT": {"cell_angstrom": [[7.595, 0.0, 0.0], [3.798, 19.733, 0.0], [0.0, 0.0, 27.73]], "elements": ["Si", "Si", "Si", "Si", "Si", "Si", "Si", "Si", "Si", "N", "N", "N", "N", "N", "N", "N", "N", "N", "N", "N", "N", "Si", "Si", "Si", "Si", "Si", "Si", "Si", "Si", "Si", "N", "N", "N", "N", "N", "N", "N", "N", "N", "N", "N", "N", "Si", "Si", "Si", "Si", "Si", "Si", "Si", "Si", "Si", "N", "N", "N", "N", "N", "N", "N", "N", "N", "N", "N", "N", "Si", "Si", "Si", "Si", "Si", "Si", "Si", "Si", "Si", "N", "N", "N", "N", "N", "N", "N", "N", "N", "N", "N", "N", "Si", "Si", "Si", "Si", "Si", "Si", "Si", "Si", "Si", "N", "N", "N", "N", "N", "N", "N", "N", "N", "N", "N", "N", "Si", "Si", "Si", "Si", "Si", "Si", "Si", "Si", "Si", "N", "N", "N", "N", "N", "N", "N", "N", "N", "N", "N", "N", "Ag", "Ag", "Ag", "Ag", "Ag", "Ag", "Ag", "Ag", "Ag", "Ag", "Ag", "Ag", "Ag", "Ag", "Ag", "Ag", "Ag", "Ag", "Ag", "Ag", "Ag", "Ag", "Ag", "Ag", "Ag", "Ag", "Ag", "Ag", "Ag", "Ag", "Ag", "Ag", "Ag", "Ag", "Ag", "Ag", "Ag", "Ag", "Ag", "Ag", "Ag", "Ag", "Ag", "Ag", "Ag", "Ag", "Ag", "Ag", "Ag", "Ag", "Ag", "Ag", "Ag", "Ag", "Ag", "Ag", "Ag", "Ag", "Ag", "Ag", "Ag", "Ag", "Ag", "Ag", "Ag", "Ag", "Ag", "Ag", "Ag", "Ag", "Ag", "Ag", "Ag", "Ag", "Ag", "Ag", "Ag", "Ag", "Ag", "Ag"], "positions_angstrom": [[5.374, 4.94, 6.086], [9.172, 11.517, 6.086], [5.374, 18.095, 6.086], [7.376, 2.885, 6.134], [3.579, 9.463, 6.134], [7.376, 16.04, 6.134], [3.218, 6.413, 6.392], [7.016, 12.99, 6.392], [10.813, 19.568, 6.392], [1.299, 0.071, 6.286], [5.097, 6.649, 6.286], [8.894, 13.226, 6.286], [6.45, 1.471, 6.015], [2.652, 8.049, 6.015], [6.45, 14.626, 6.015], [3.501, 4.756, 5.941], [7.298, 11.334, 5.941], [3.501, 17.911, 5.941], [6.804, 4.268, 5.5], [3.006, 10.845, 5.5], [6.804, 17.423, 5.5], [5.332, 1.457, 7.413], [9.129, 8.035, 7.413], [5.332, 14.612, 7.413], [3.554, 3.791, 7.425], [7.352, 10.368, 7.425], [3.554, 16.946, 7.425], [2.172, 1.129, 7.339], [5.97, 7.707, 7.339], [9.767, 14.284, 7.339], [1.731, 6.329, 7.454], [5.529, 12.906, 7.454], [9.326, 19.484, 7.454], [5.205, 4.229, 7.655], [9.003, 10.807, 7.655], [5.205, 17.384, 7.655], [1.021, 2.484, 7.339], [4.819, 9.061, 7.339], [8.616, 15.638, 7.339], [3.681, 2.038, 7.194], [7.478, 8.616, 7.194], [3.681, 15.193, 7.194], [6.004, 5.059, 8.875], [9.802, 11.636, 8.875], [6.004, 18.214, 8.875], [7.807, 2.671, 8.875], [4.01, 9.248, 8.875], [7.807, 15.826, 8.875], [1.379, 5.426, 8.875], [5.176, 12.003, 8.875], [8.974, 18.581, 8.875], [2.391, 0.204, 8.875], [6.189, 6.781, 8.875], [9.986, 13.359, 8.875], [6.223, 1.969, 8.875], [2.426, 8.546, 8.875], [6.223, 15.124, 8.875], [2.779, 4.405, 8.875], [6.576, 10.982, 8.875], [10.374, 17.56, 8.875], [7.595, 4.385, 8.875], [3.798, 10.962, 8.875], [7.595, 17.54, 8.875], [5.408, 1.517, 10.294], [1.6, 8.089, 10.291], [5.396, 14.667, 10.285], [3.639, 3.847, 10.335], [7.426, 10.426, 10.336], [3.637, 16.996, 10.322], [2.381, 1.172, 10.343], [6.161, 7.753, 10.35], [9.959, 14.329, 10.351], [1.506, 6.337, 10.383], [5.284, 12.918, 10.374], [9.088, 19.502, 10.37], [5.202, 4.617, 10.369], [8.99, 11.194, 10.369], [5.196, 17.769, 10.363], [1.064, 2.276, 10.3], [4.836, 8.849, 10.314], [8.645, 15.434, 10.308], [3.811, 2.118, 10.28], [7.595, 8.692, 10.28], [3.799, 15.267, 10.271], [6.055, 5.117, 11.823], [2.218, 11.704, 11.836], [6.051, 18.26, 11.815], [7.871, 2.836, 11.755], [4.04, 9.421, 11.767], [7.846, 15.992, 11.763], [1.682, 5.405, 11.873], [5.449, 11.993, 11.864], [9.272, 18.572, 11.849], [2.051, 0.248, 11.747], [5.829, 6.838, 11.763], [9.603, 13.425, 11.766], [6.237, 2.336, 11.514], [2.406, 8.905, 11.527], [6.217, 15.495, 11.499], [2.817, 4.074, 11.865], [6.572, 10.657, 11.844], [10.392, 17.242, 11.827], [7.722, 4.564, 12.05], [3.889, 11.149, 12.056], [7.718, 17.722, 12.04], [6.082, 1.632, 13.064], [2.23, 8.222, 13.08], [5.997, 14.819, 13.052], [3.799, 3.744, 13.432], [7.503, 10.369, 13.447], [3.717, 16.957, 13.394], [0.611, 0.15, 12.814], [4.382, 6.721, 12.839], [8.145, 13.323, 12.836], [2.51, 6.505, 12.956], [6.289, 13.109, 12.922], [10.159, 19.665, 12.893], [4.963, 5.088, 13.215], [8.688, 11.683, 13.2], [4.956, 18.243, 13.215], [7.954, 1.846, 13.239], [4.094, 8.416, 13.254], [7.879, 15.021, 13.269], [4.691, 2.271, 13.744], [8.461, 8.926, 13.784], [4.581, 15.481, 13.639], [10.901, 4.057, 15.794], [9.456, 1.726, 15.415], [7.266, 0.109, 15.84], [12.019, 8.162, 15.63], [9.683, 6.49, 15.658], [8.075, 4.164, 15.687], [13.368, 2.577, 15.786], [11.884, 0.223, 15.662], [13.425, 13.534, 15.734], [11.169, 11.963, 15.779], [9.638, 9.635, 15.764], [7.308, 7.959, 15.577], [13.302, 5.624, 15.606], [13.44, 18.349, 15.509], [11.969, 15.908, 15.849], [9.692, 14.345, 15.694], [15.791, 12.042, 15.746], [13.537, 10.517, 15.45], [9.712, 17.464, 15.374], [14.993, 15.932, 15.69], [13.382, 4.134, 18.009], [11.441, 2.157, 17.884], [9.59, 0.179, 17.846], [13.426, 8.043, 17.974], [11.5, 6.101, 17.811], [9.558, 4.148, 18.099], [7.696, 2.158, 17.818], [5.764, 0.184, 18.062], [15.328, 13.954, 17.836], [13.392, 11.969, 17.974], [11.535, 9.988, 17.812], [9.591, 8.037, 17.999], [7.678, 6.099, 17.742], [15.313, 17.955, 17.659], [13.475, 15.963, 18.053], [11.506, 13.996, 17.9], [9.625, 11.966, 18.049], [7.691, 10.018, 17.852], [11.514, 17.906, 17.867], [9.583, 15.994, 17.942], [11.496, 4.117, 20.122], [9.598, 2.144, 20.122], [7.699, 0.171, 20.122], [11.496, 8.064, 20.122], [9.598, 6.09, 20.122], [7.699, 4.117, 20.122], [13.395, 2.144, 20.122], [11.496, 0.171, 20.122], [13.395, 13.983, 20.122], [11.496, 12.01, 20.122], [9.598, 10.037, 20.122], [7.699, 8.064, 20.122], [13.395, 6.09, 20.122], [13.395, 17.93, 20.122], [11.496, 15.957, 20.122], [9.598, 13.983, 20.122], [15.294, 12.01, 20.122], [13.395, 10.037, 20.122], [9.598, 17.93, 20.122], [15.294, 15.957, 20.122], [13.395, 4.117, 22.16], [11.496, 2.144, 22.16], [9.598, 0.171, 22.16], [13.395, 8.064, 22.16], [11.496, 6.09, 22.16], [9.598, 4.117, 22.16], [7.699, 2.144, 22.16], [5.8, 0.171, 22.16], [15.294, 13.983, 22.16], [13.395, 12.01, 22.16], [11.496, 10.037, 22.16], [9.598, 8.064, 22.16], [7.699, 6.09, 22.16], [15.294, 17.93, 22.16], [13.395, 15.957, 22.16], [11.496, 13.983, 22.16], [9.598, 12.01, 22.16], [7.699, 10.037, 22.16], [11.496, 17.93, 22.16], [9.598, 15.957, 22.16]]}, "run_times": ["search of a film's placings with PET-MAD (206 atoms): 178 s on 16 vCPUs (AMD EPYC).", "r²SCAN+rVV10 relaxation of a slab, 5 runs (80 to 206 atoms): 71 to 1,285 s each on 16 vCPUs (Intel Xeon).", "r²SCAN+rVV10 levels of a slab (206 atoms): 434 s on 16 vCPUs (Intel Xeon)."]}